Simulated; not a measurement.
{"formula": "CaCuMg6O8", "space_group": "P4/mmm", "property": "plasma frequency and Fermi velocity", "method": {"name": "r²SCAN+U (U = 3 eV on Cu)", "program": "The DFT code and BoltzTraP2 26.3.1", "known_error": "In our tests on 28 metals, its plasma frequencies missed the measured ones by 13% in the median and were mostly too high, most of all in the magnets Fe and FeSn, at 1.7 and 2.6 times the measured."}, "notes": ["BoltzTraP2 interpolated the bands from 324 irreducible k-points. The sums over the Fermi surface are at 300 K, without spin–orbit coupling. The plasma frequency is Drude's, unscreened. All electrons are taken to have one mean free path λ, which isn't calculated. Correlations that make electrons heavier are left out.", "These figures depend on the U, and this method can leave a real Mott insulator metallic.", "These are the figures of the magnetic order that is given, and can change much with that order.", "The remaining notes are on the crystal's structure and ground state.", "r²SCAN+U can choose the wrong magnetic order, or give one to a crystal that really has none."], "caution": "Some of these results are doubtful; see the notes after them.", "values": {"plasma_frequency_eV": 1.29, "rms_fermi_velocity_1e5_m_per_s": 4.0, "resistivity_times_mean_free_path_1e-16_ohm_m2": 121, "lowest_plasma_frequency_eV": 0.17, "highest_plasma_frequency_eV": 1.58, "resistivity_times_mean_free_path_along_best_axis_1e-16_ohm_m2": 81.3, "resistivity_times_mean_free_path_along_worst_axis_1e-16_ohm_m2": null, "spin_polarisation_of_current_percent": -100}, "structure": {"cell": {"a": 4.339, "c": 8.46}, "sites": [["Ca", "1a", 0, 0, 0], ["Cu", "1c", 0.5, 0.5, 0], ["Mg", "1b", 0, 0, 0.5], ["Mg", "1d", 0.5, 0.5, 0.5], ["Mg", "4i", 0, 0.5, 0.2525], ["O", "2e", 0, 0.5, 0.5], ["O", "2f", 0, 0.5, 0], ["O", "2g", 0, 0, 0.2648], ["O", "2h", 0.5, 0.5, 0.2474]], "relaxed_in": "r²SCAN+U (U = 3 eV on Cu)", "starting_structure": "a calculated one from the Materials Project"}, "ground_state": {"method": "r²SCAN+U", "program": "dft", "energy_above_hull_meV_per_atom": 102, "magnetic_order": "ferromagnetic", "kind_of_order_is_decided_in_this_method": false}, "notes_on_the_results": {"notes": ["The plasma frequency is 1.58 eV in the ab plane and 0.17 along c, with a root mean square of 1.29.", "The resistivity times λ is 81.3 × 10⁻¹⁶ Ω m² in the ab plane and 5000 along c, with a harmonic mean of 121. A product of over 999 isn't given as a value, since it is only rough, and the k-mesh's noise can make it far too low.", "The mean plasma frequency is 0.00 eV for the majority spin and 1.29 eV for the minority spin, which add in squares. In these sums the two spins have 0.00 and 0.04 states per eV and atom. With one relaxation time, the current's spin polarisation is 100%, in favour of the minority spin.", "A plasma frequency under 0.2 eV may be mostly the k-mesh's noise.", "The remaining notes are on the crystal's structure and ground state.", "Another structure of this formula, one from the Materials Project in space group P4/mmm too but with its atoms arranged differently, lies 10 meV per atom below the crystal.", "The magnetic order is undecided, since the lowest states are too close to rank with confidence.", "The Cu ions lie on a symmetry axis and, by a rough count from the net moment, may have their d level partly filled, and no run started from a Jahn–Teller distortion that alternates from ion to ion. So r²SCAN+U could have missed a gap that needs such a distortion, or an order of the orbitals or charges.", "The ground state's Fermi level lies about 0.7 eV below a gap of about 2.3 eV, with 1 hole between them for every 16 atoms.", "The crystal comes out as a metal with its U, which suits insulators: a U favours moments, and an order of charges or orbitals that would open a gap can be missed."]}, "run_times": {"this_property": ["r²SCAN+U single point with band energies, 5 runs (16 atoms, 1,600 k-points, spin-polarised): from 29 s (bands at 60 k-points) to 52 s (bands at 135 k-points) on 16 vCPUs (AMD EPYC), summing to 3.7 min.", "BoltzTraP2, band interpolation and Boltzmann transport, 3 runs (16 atoms, 3 bands): from 2 s (135 irreducible k-points) to 3 s (324 irreducible k-points) on 4 vCPUs (AMD EPYC), summing to 8 s.", "Together these used 60 vCPU-minutes."]}}